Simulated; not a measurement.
{"formula": "LaSe2", "space_group": "P2_1/c", "property": "spin–orbit splittings at the band edges", "method": {"name": "r²SCAN with spin–orbit coupling", "program": "dft", "known_error": "In our tests on 11 semiconductors with no atom heavier than tellurium, r²SCAN's split-off energies were typically 5% under the measured ones (in Carrier and Wei, arXiv:cond-mat/0403409), while its gaps are usually too narrow, and its spin splittings have had only one test against measurement (Sakano et al., arXiv:1205.3005)."}, "notes": ["The bands, and so the gap, were made self-consistent with spin–orbit coupling, with no atom moved.", "The crystal has an inversion, which with time reversal keeps every level twofold, so no band's spins are split.", "Coordinates of k are in the reciprocal axes of the conventional cell."], "caution": "The crystal's structure or ground state is in some doubt; see the notes after the results.", "structure": {"cell": {"a": 8.584, "b": 4.263, "c": 8.514, "beta": 90.14}, "sites": [["La", "4e", 0.2235, 0.221, 0.3727], ["Se", "4e", 0.1344, 0.7417, 0.1253], ["Se", "4e", 0.4978, 0.6762, 0.384]], "relaxed_in": "r²SCAN+rVV10", "starting_structure": "a calculated one from the Materials Project"}, "values": {"r²SCAN_gap_without_the_coupling_eV": 0.47, "r²SCAN_gap_with_the_coupling_eV": 0.46, "valence_top_at": "zone-boundary point k = (0.5, 0.5, −0.5)", "conduction_bottom_at": "Γ", "valence_spin_splitting_meV": 0, "valence_spin_splitting_coefficient_α_eV_Å": 0, "conduction_spin_splitting_meV": 0, "conduction_spin_splitting_coefficient_α_eV_Å": 0}, "measured": ["Measured on LaSe2 (P21/c): band gap 1.06 eV (film, optical transmission)."], "ground_state": {"method": "r²SCAN+rVV10", "program": "dft", "energy_above_hull_meV_per_atom": 0, "magnetic_order": "none"}, "notes_on_the_results": {"notes": ["Without the coupling, neither edge is a threefold level that lies clear of the other bands, so no split-off energy is given.", "The remaining notes are on the crystal's structure and ground state.", "In r²SCAN+rVV10, a gap as narrow as this crystal's is often half the real one, or less."]}, "run_times": {"this_property": ["r²SCAN single point, 2 runs (12 atoms): 7 s (36 k-points) and 19 s (108 k-points) on 4 vCPUs (AMD EPYC).", "r²SCAN single point with band energies (12 atoms, 72 k-points, bands at 147 k-points): 12 s on 16 vCPUs (AMD EPYC).", "r²SCAN single point with band energies, 2 runs (12 atoms, 72 k-points): 13 s (bands at 15 k-points) and 17 s (bands at 31 k-points) on 4 vCPUs (AMD EPYC).", "r²SCAN+SOC single point with band energies (12 atoms, 60 k-points, with a search for the band edges): 12 min on 16 vCPUs (AMD EPYC).", "Together these used 3.4 vCPU-hours."]}}